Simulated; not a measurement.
{"formula": "InAsSe3", "space_group": "C2/m", "property": "point defect", "of": {"defect": "interstitial As"}, "method": {"name": "HSE06 supercell at one k-point, with the atoms held where r²SCAN+rVV10 left them after a search in PBEsol, and corrected for its size", "program": "VASP 6.6.1, with our DFT code for the band gap and the permittivities, and pydefect 0.10.1 for the correction"}, "notes": ["Charges from +3 to +1 were calculated, in a supercell of 50 atoms whose images lie 10.6 Å apart. There, at one mean-value k-point, away from Γ, VASP relaxed twelve defect structures with PBEsol, and then, with r²SCAN+rVV10, the best at each charge that the defect held. A relaxation stops, often at its first step in the second functional, once it is predicted to gain under 4 meV more in the first or 8 meV in the second, and that gain is counted. One that runs out of steps may have up to 50 meV left. The size correction (after Kumagai and Oba) uses a static permittivity of 5.8 to 12.4 by axis, from our DFT code's perturbation theory with r²SCAN. That functional gives this crystal a direct gap of only 0.45 eV, so the permittivity is a rough one, from a coarse k-mesh that avoids the points of high symmetry.", "VASP then ran HSE06 on one of the defect's structures and on the perfect cell, with the atoms held. Those are the states that were stable in r²SCAN or might become so, and the hybrid hasn't tested any other charge. The valence-band top is the perfect cell's highest level, moved by r²SCAN's step from its k-point to the true top, and the gap of 0.9 eV is HSE06's by our DFT code.", "Only its likeliest places were calculated, so a lower one may have been missed. Only the nearest neighbours are listed, so longer bonds may be left out.", "A shallow level's depth isn't the hybrid's own, since the model takes its mass and permittivity from the study in r²SCAN."], "caution": "Some of these results are doubtful; see the notes after them.", "structure": {"cell": {"a": 16.908, "b": 3.679, "c": 10.614, "beta": 117.26}, "sites": [["In", "4i", 0.1568, 0, 0.3894], ["As", "4i", 0.441, 0, 0.2337], ["Se", "4i", 0.1451, 0, 0.9233], ["Se", "4i", 0.3182, 0, 0.4097], ["Se", "4i", 0.4313, 0, 0.8148]], "relaxed_in": "r²SCAN+rVV10", "starting_structure": "a calculated one from the Alexandria database"}, "values": {"host_band_gap_eV": 0.88, "stable_charges": [1, 0], "further_charges_may_be_stable": true, "transition_levels": [{"charges": "+1/0", "above_valence_band_eV": 0.83, "below_conduction_band_eV": 0.05, "kind": "shallow donor"}]}, "ground_state": {"method": "r²SCAN+rVV10", "program": "our DFT code", "energy_above_hull_meV_per_atom": 102, "magnetic_order": "none"}, "notes_on_the_results": {"notes": ["As the Fermi level rises through the gap, the defect's charge goes from +1 to 0. (+1/0) is shallow: no supercell had that charge, and a hydrogen-like model with a calculated band mass of 0.29 free-electron masses binds it by roughly 0.046 eV. No negative state was found to be stable in the gap.", "Counting from the valence-band top, the study from r²SCAN+rVV10's energies, in the same gap, has (+1/0) shallow, about 0.046 eV from the conduction-band bottom by a hydrogen-like model.", "At a charge of +1, it has 2 Se at 2.43 Å and 1 In at 2.64 Å, and one In atom has moved 0.7 Å away from it.", "No run was made at a charge of 0, so a deeper state there isn't ruled out. No run was made at a negative charge, since the search stops where PBEsol shows no level of the defect's own for more electrons, so such a state isn't ruled out.", "The remaining notes are on the crystal's structure and ground state.", "In r²SCAN+rVV10, a gap as narrow as this crystal's is often half the real one, or less."], "on_the_method": {"known_error": "This sort of defect wasn't checked systematically, but donors' levels deeper than 0.1 eV were 0.3 eV from measured ones on average, and anion vacancies' 0.5 eV."}}, "run_times": {"this_property": ["Our DFT code, r²SCAN single point, 2 runs (10 atoms): 11 s (36 k-points) and 21 s (144 k-points) on 4 vCPUs (AMD EPYC).", "Our DFT code, r²SCAN single point with band energies, 2 runs (10 atoms, 81 k-points): 9 s (bands at 52 k-points) and 15 s (bands at 132 k-points) on 16 vCPUs (AMD EPYC).", "Our DFT code, r²SCAN single point with band energies, 3 runs (10 atoms, 81 k-points, bands at 10 k-points): 13 to 17 s each on 4 vCPUs (AMD EPYC), summing to 44 s.", "Our DFT code, HSE06 single point with band energies (10 atoms, 81 k-points, bands at 8 k-points): 4.2 min on 16 vCPUs (AMD EPYC).", "Our DFT code, r²SCAN single point with band energies (10 atoms, 81 k-points, bands at 4 k-points): 19 s on 4 vCPUs (Intel Xeon).", "Our DFT code, r²SCAN DFPT permittivity and Born charges with their ground state (10 atoms, 36 k-points): 2.7 min on 16 vCPUs (AMD EPYC).", "Our DFT code, r²SCAN DFPT Γ-point phonons with their ground state (10 atoms, 36 k-points): 16 min on 16 vCPUs (Intel Xeon).", "pydefect, finite-size charge corrections, 16 runs: 2 to 4 s each on 4 vCPUs (AMD EPYC), summing to 48 s.", "Its runs, timed or not, include those on the perfect crystal, and the semilocal search for the defect's structures."]}}